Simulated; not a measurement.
{"formula": "Ba8Pt4Au", "space_group": "Cm", "property": "electric field gradients and quadrupole couplings", "method": {"name": "r²SCAN", "program": "dft", "known_error": "These runs use's own PAW data, which differ from the ground state's."}, "notes": ["The gradients are for atoms at rest. Vzz is the tensor's principal value of largest size. A coupling is the size of eQVzz/h, for the isotope's tabulated quadrupole moment Q (Stone, IAEA, INDC(NDS)-0833, 2021). A site's number counts its element's sites in the structure's order.", "Spin–orbit coupling is left out, which can move the gradients at and beside Pt and Au. In our tests it moved some heavy elements' by next to nothing, and Bi's in Bi₂Se₃ by over half."], "caution": "Some of these results are doubtful; see the notes after them.", "structure": {"cell": {"a": 22.482, "b": 4.625, "c": 15.058, "beta": 131.36}, "sites": [["Ba", "2a", 0, 0, 0], ["Ba", "2a", 0.023, 0, 0.7427], ["Ba", "2a", 0.0719, 0, 0.4775], ["Ba", "2a", 0.3174, 0, 0.6635], ["Ba", "2a", 0.396, 0, 0.1379], ["Ba", "2a", 0.6439, 0, 0.3251], ["Ba", "2a", 0.691, 0, 0.0599], ["Ba", "2a", 0.7253, 0, 0.8128], ["Pt", "2a", 0.0156, 0, 0.2261], ["Pt", "2a", 0.2094, 0, 0.9343], ["Pt", "2a", 0.5038, 0, 0.8607], ["Pt", "2a", 0.6962, 0, 0.5771], ["Au", "2a", 0.1941, 0, 0.2247]], "relaxed_in": "r²SCAN", "starting_structure": "a calculated one from the Alexandria database"}, "values": {"sites": {"Ba1": {"Vzz_1e21_V_per_m2": -3.84, "asymmetry": 0.31, "isotope": "137Ba", "quadrupole_coupling_size_MHz": 21.9, "highest_NQR_line_MHz": 11.1}, "Ba2": {"Vzz_1e21_V_per_m2": 2.49, "asymmetry": 0.92, "isotope": "137Ba", "quadrupole_coupling_size_MHz": 14.2, "highest_NQR_line_MHz": 8.03}, "Ba3": {"Vzz_1e21_V_per_m2": 2.64, "asymmetry": 0.34, "isotope": "137Ba", "quadrupole_coupling_size_MHz": 15.1, "highest_NQR_line_MHz": 7.67}, "Ba4": {"Vzz_1e21_V_per_m2": 8.04, "asymmetry": 0.48, "isotope": "137Ba", "quadrupole_coupling_size_MHz": 45.9, "highest_NQR_line_MHz": 23.8}, "Ba5": {"Vzz_1e21_V_per_m2": 8.37, "asymmetry": 0.71, "isotope": "137Ba", "quadrupole_coupling_size_MHz": 47.8, "highest_NQR_line_MHz": 25.8}, "Ba6": {"Vzz_1e21_V_per_m2": 5.76, "asymmetry": 0.2, "isotope": "137Ba", "quadrupole_coupling_size_MHz": 32.8, "highest_NQR_line_MHz": 16.5}, "Ba7": {"Vzz_1e21_V_per_m2": 5.72, "asymmetry": 0.33, "isotope": "137Ba", "quadrupole_coupling_size_MHz": 32.6, "highest_NQR_line_MHz": 16.6}, "Ba8": {"Vzz_1e21_V_per_m2": 5.75, "asymmetry": 0.63, "isotope": "137Ba", "quadrupole_coupling_size_MHz": 32.8, "highest_NQR_line_MHz": 17.5}, "Pt1": {"Vzz_1e21_V_per_m2": -3.98, "asymmetry": 0.39}, "Pt2": {"Vzz_1e21_V_per_m2": -5.91, "asymmetry": 0.56}, "Pt3": {"Vzz_1e21_V_per_m2": 5.35, "asymmetry": 0.62}, "Pt4": {"Vzz_1e21_V_per_m2": -6.78, "asymmetry": 0.5}, "Au": {"Vzz_1e21_V_per_m2": -4.9, "asymmetry": 0.57, "Vzz_axis": "at 27° to its shortest bond (to Ba)", "isotope": "197Au", "quadrupole_coupling_size_MHz": 64.8, "highest_NQR_line_MHz": 34.1}}}, "ground_state": {"method": "r²SCAN", "program": "dft", "energy_above_hull_meV_per_atom": 73, "magnetic_order": "none"}, "notes_on_the_results": {"notes": ["By Löwdin's projections in the DFT code, Au's d orbitals hold 9.77 electrons, and dxy + dx²−y² − (dxz + dyz)/2 − dz² is −0.01, with z along the axis of Vzz. These counts move charge from anions to cations, so they compare only between sites with like neighbours, and to about 0.03 electron. A positive imbalance makes Vzz more positive, but uneven p orbitals, which aren't counted, often outweigh it.", "The gradient at Pt1, Pt2, Pt3 and Pt4 is what is left of large parts that cancel.", "The gradient at Au is less sure than the known error says. Those of linear gold(I) were 11 to 38% too small, and those of square-planar gold(III) up to 1.9 mm/s off, most of all where the measured one is near zero.", "At Ba1, Ba2, Ba3, Ba4, Ba5, Ba6, Ba7, Ba8, Pt1, Pt2, Pt3 and Pt4, a coarser mesh of k-points may change the gradient by up to a quarter, or by 0.04 × 10²¹ V/m² where it is small.", "We haven't compared a gradient at Pt1, Pt2, Pt3 and Pt4 with measurement, so the known error doesn't cover it.", "Where the asymmetry is near 1, Vzz's sign and axis say little."]}, "run_times": {"this_property": ["r²SCAN single point with electric field gradients (13 atoms, 375 k-points): 67 s on 16 vCPUs (Intel Xeon).", "r²SCAN single point with electric field gradients on a coarser k-mesh as a check (13 atoms, 180 k-points): 98 s on 4 vCPUs (Intel Xeon).", "r²SCAN single point (13 atoms, 180 k-points): 95 s on 16 vCPUs (Intel Xeon).", "Together these used 50 vCPU-minutes."]}}